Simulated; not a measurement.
{"formula": "BaYGe4N7", "space_group": "P6_3mc", "property": "spin–orbit splittings at the band edges", "method": {"name": "r²SCAN with spin–orbit coupling", "program": "dft", "known_error": "In our tests on 11 semiconductors with no atom heavier than tellurium, r²SCAN's split-off energies were typically 5% under the measured ones (in Carrier and Wei, arXiv:cond-mat/0403409), while its gaps are usually too narrow, and its spin splittings have had only one test against measurement (Sakano et al., arXiv:1205.3005)."}, "notes": ["The bands, and so the gap, were made self-consistent with spin–orbit coupling, with no atom moved.", "The remaining notes are on the crystal's structure and ground state.", "The gap in r²SCAN is typically 20 to 30% too narrow, by our tests."], "values": {"r²SCAN_gap_without_the_coupling_eV": 1.98, "r²SCAN_gap_with_the_coupling_eV": 1.98, "valence_top_at": "Γ", "conduction_bottom_at": "Γ", "valence_spin_splitting_meV": 0, "valence_spin_splitting_coefficient_α_eV_Å": "under 0.05", "conduction_spin_splitting_meV": 0, "conduction_spin_splitting_coefficient_α_eV_Å": "under 0.05"}, "structure": {"cell": {"a": 6.288, "c": 10.272}, "sites": [["Ba", "2b", "1/3", "2/3", 0], ["Y", "2b", "1/3", "2/3", 0.3724], ["Ge", "2a", 0, 0, 0.448], ["Ge", "6c", 0.1734, 0.8266, 0.6828], ["N", "2a", 0, 0, 0.2563], ["N", "6c", 0.1581, 0.8419, 0.5053], ["N", "6c", 0.4933, 0.5067, 0.7398]], "relaxed_in": "r²SCAN", "starting_structure": "a guess, made by putting other elements into another crystal's structure, and relaxing or resizing it with learned potentials"}, "ground_state": {"method": "r²SCAN", "program": "dft", "energy_above_hull_meV_per_atom": 0, "magnetic_order": "none"}, "notes_on_the_results": {"notes": ["Without the coupling, neither edge is a threefold level that lies clear of the other bands, so no split-off energy is given.", "Spins at the valence edge: the band's two branches lie within 1 meV of each other. Near Γ they have no splitting that is linear in k, or one with a coefficient under 0.05 eV Å.", "Spins at the conduction edge: the band's two branches lie within 1 meV of each other. Near Γ they have no splitting that is linear in k, or one with a coefficient under 0.05 eV Å. The fit gives about 0.043, which is too small to be resolved here."]}, "run_times": {"this_property": ["r²SCAN+SOC single point with band energies (26 atoms, 48 k-points, with a search for the band edges over many further k-points): 82 s on 16 vCPUs (AMD EPYC)."]}}